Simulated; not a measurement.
{"formula": "CaYAgSe3", "space_group": "C2/m", "property": "effective masses", "method": {"name": "r²SCAN without spin–orbit coupling or phonons, as the bare bands' conductivity masses, averaged over each edge's carriers at 300 K", "program": "The DFT code and BoltzTraP2 26.3.1", "known_error": "In our tests against HSE06 with spin–orbit coupling, r²SCAN's mean masses were 8% off for the electrons of 12 semiconductors and 13% off for the holes of nine, which were mostly too light."}, "notes": ["A carrier's mass is the harmonic mean over directions.", "The distance to the next band is the least at one k-point, among the states within 0.1 eV of the edge.", "Coordinates of k are in the reciprocal axes of the conventional cell.", "The remaining notes are on the crystal's structure and ground state.", "r²SCAN puts Cu's and Ag's filled d levels too high, so such a compound's gap is typically 0.6 to 1.1 eV too narrow, and can close."], "values": {"electron_mass_mₑ": 0.42, "electron_masses_by_direction_mₑ": {"along c": 0.32, "along b": 0.33, "normal to the bc plane": 1.1}, "electron_density_of_states_mass_mₑ": 0.47, "effective_density_of_conduction_states_at_300_K_per_cm3": 8.2e+18, "conduction_bottom_at": "zone-boundary point k = (1, 0, 0)", "distance_to_the_next_conduction_band_eV": 0.64, "hole_mass_mₑ": 0.51, "hole_masses_by_direction_mₑ": {"along b": 0.22, "at 2° from c": 0.78, "at 2° from the normal to the bc plane": 10}, "hole_density_of_states_mass_mₑ": 0.94, "effective_density_of_valence_states_at_300_K_per_cm3": 2.3e+19, "valence_top_at": "Γ", "distance_to_the_next_valence_band_eV": 0.5}, "structure": {"cell": {"a": 18.019, "b": 4.034, "c": 8.464, "beta": 103.4}, "sites": [["Ag", "4i", 0.0316, 0, 0.7147], ["Ca", "4i", 0.3712, 0, 0.9288], ["Y", "4i", 0.3349, 0, 0.4094], ["Se", "2a", 0, 0, 0], ["Se", "2d", 0, 0.5, 0.5], ["Se", "4i", 0.1712, 0, 0.3519], ["Se", "4i", 0.1839, 0, 0.8377]], "relaxed_in": "r²SCAN", "starting_structure": "a calculated one from the Open Quantum Materials Database"}, "ground_state": {"method": "r²SCAN", "program": "dft", "energy_above_hull_meV_per_atom": 46, "magnetic_order": "none"}, "run_times": {"this_property": ["r²SCAN single point with band energies, 6 runs (12 atoms, 96 k-points): from 7 s (bands at 58 k-points) to 54 s (bands at 320 k-points) on 16 vCPUs, summing to 2.7 min.", "BoltzTraP2, band interpolation and Boltzmann transport (12 atoms, 3 bands, 489 irreducible k-points): 24 s on 4 vCPUs (AMD EPYC).", "Together these used 45 vCPU-minutes."]}}